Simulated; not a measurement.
{"formula": "MgCo2B2", "space_group": "I4/mmm", "property": "surface energy and work function", "of": {"face": "(1 0 1)", "termination": "half a plane of Mg, with Co at 0.79 Å beneath it as cut"}, "method": {"name": "r²SCAN on a slab", "program": "dft", "known_error": "In our r²SCAN tests, work functions were 0.2 eV too low on average and up to 0.7 (37 faces of 16 crystals), and five elements' mean surface energies within 21% of measurement; compounds' are untested."}, "notes": ["The slab has no spin, so any moment that Co would take up at the face is left out.", "The surface stress is rough: in our test on one face of a metal, it went from 0.8 to 1.9 N/m with the mesh and the thickness.", "The cut leaves half of one plane on each side, and a face that ends in a whole plane can have very different values.", "The cut breaks 26.3 Mg–B (2.62 Å), 26.3 Mg–Co (2.67 Å), 13.2 Co–B (2.02 Å) and 13.2 Co–Co (2.43 Å) bonds per nm², for the two new faces together.", "The slab is bare and stoichiometric. A learned potential (PET-OMat) chose its cut and starting positions, from which r²SCAN relaxed it. A reconstruction may have been missed, and no other thickness was tried.", "The remaining notes are on the crystal's structure and ground state.", "r²SCAN puts the magnetic metals Cr, Fe and Co too low in energy beside many of their compounds, so one that has been made can seem unstable, most of all where that element is among its competing phases."], "structure": {"cell": {"a": 3.435, "c": 8.158}, "sites": [["Mg", "2a", 0, 0, 0], ["Co", "4d", 0, 0.5, 0.25], ["B", "4e", 0, 0, 0.3811]], "relaxed_in": "r²SCAN", "starting_structure": "a calculated one from the Open Quantum Materials Database", "slab": {"atoms": 50, "thickness_A": 15.8, "surface_cell": {"a": 4.75, "b": 6.79, "gamma": 109.5}}}, "values": {"surface_energy_J_per_m2": 2.78, "work_function_eV": 4.0, "tensile_surface_stress_averaged_over_directions_N_per_m": 2.8, "outer_atoms_move_out_from_slab_middle_A": {"Mg": -0.13}}, "ground_state": {"method": "r²SCAN", "program": "dft", "energy_above_hull_meV_per_atom": 13, "magnetic_order": "none"}, "notes_on_the_results": {"notes": ["Another cut of this face gives 2.82 J/m², as the mean of its two sides."]}, "run_times": {"this_property": ["The learned potential PET-OMat, first guess at the structure, which DFT may not use (5 atoms): 13 s on 4 vCPUs (AMD EPYC).", "The learned potential PET-OMat, screening and relaxations of candidate slabs, 3 runs (at most 112 atoms): from 36 s (1 face) to 2.5 min (12 faces) on 16 vCPUs, summing to 3.7 min.", "r²SCAN relaxation in a fixed cell, 5 runs (cell with vacuum, 5 steps): from 13 s (20 atoms, 121 k-points) to 54 s (25 atoms, 121 k-points) on 16 vCPUs, summing to 2.7 min.", "r²SCAN single point, 7 runs: from 20 s (40 atoms, 144 k-points, cell with vacuum) to 71 s (50 atoms, 96 k-points, cell with vacuum) on 16 vCPUs, summing to 4.0 min.", "r²SCAN single point, 3 runs (5 atoms): from 10 s (16×16×16 k-mesh) to 41 s (3,968 k-points) on 4 vCPUs (AMD EPYC), summing to 83 s.", "Together these used 2.9 vCPU-hours.", "These runs were for 5 cuts of its faces together."]}}